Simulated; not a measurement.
{"formula": "GeO2", "space_group": "P3_121", "property": "vacancy", "of": {"defect": "O vacancy", "charge": 0}, "method": {"name": "r²SCAN supercell, relaxed in a fixed cell", "program": "dft", "known_error": "In 25 pure metals the vacancy's energy was 0.3 eV from the measured one on average and up to 1.1 eV off, and O's in twelve oxides 0.8 eV and up to 1.9; no alloy or metallic compound was checked, and of magnetic compounds only two oxides, whose O vacancies were 0.3 and 0.9 eV too high."}, "notes": ["It is in a supercell of 72 atoms that repeats every 10.0 Å.", "In the compound the chemical potential of O is at most its element's, and wherever it is lower, the vacancy costs less by as much.", "Only the neutral defect was calculated, though in a crystal with a gap a charged one may cost less.", "The remaining notes are on the crystal's structure and ground state.", "A real form can lie above another if it is made at high pressure or temperature. DFT can also misrank two forms, as r²SCAN puts rutile above anatase, and hcp Co above bcc.", "The gap in r²SCAN is typically 20 to 30% too narrow, by our tests."], "values": {"formation_energy_with_its_atom_put_in_its_element_eV": 3.34, "the_same_with_no_atom_moved_eV": 4.31, "element_as": "O₂ molecules", "change_of_net_moment_muB": 0.0}, "structure": {"cell": {"a": 4.988, "c": 5.675}, "sites": [["Ge", "3a", 0.451, 0, "1/3"], ["O", "6c", 0.093, 0.6968, 0.4232]], "relaxed_in": "r²SCAN", "starting_structure": "a measured one from the Crystallography Open Database"}, "ground_state": {"method": "r²SCAN", "program": "dft", "energy_above_hull_meV_per_atom": 58, "magnetic_order": "none"}, "notes_on_the_results": {"notes": ["Relaxing moves the nearest atoms: 2 Ge by 0.21 to 0.32 Å inwards. The only distance that shortens by 0.4 Å or more, to under 3.6 Å, is Ge–Ge, from 3.16 to 2.53 Å.", "The crystal's gap in r²SCAN is 4.22 eV, and the vacancy leaves 2.0 electrons in it, about 0.4 eV above the valence band.", "A learned potential (PET-OMat) gave DFT its first guess, and found no other low minimum by pushing the atoms around this vacancy. From the undistorted crystal, DFT reached the same energy.", "The remaining notes are on the crystal's structure and ground state.", "The crystal lies 58 meV per atom above another structure of this formula, one from the Materials Project in space group P4_2/mnm."]}, "run_times": {"this_property": ["The learned potential PET-OMat, relaxations of a supercell with a vacancy (71 atoms, 1 defect position): 82 s on 16 vCPUs (AMD EPYC).", "r²SCAN relaxation in a fixed cell, 3 runs (9 k-points): from 2.0 min (71 atoms, 7 steps) to 2.8 min (72 atoms, 5 steps) on 16 vCPUs, summing to 7.5 min.", "r²SCAN single point, 6 runs (71 atoms): from 48 s (9 k-points) to 2.7 min (9 k-points, spin-polarised) on 16 vCPUs, summing to 11 min.", "r²SCAN single point, 2 runs (9 atoms): 11 s (72 k-points) and 13 s (144 k-points) on 4 vCPUs (Intel Xeon).", "Together these used 5.4 vCPU-hours.", "Its runs, timed or not, include those on the perfect crystal, but not any shared ones behind its element's energy."]}}